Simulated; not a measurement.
{"formula": "PrVO3", "space_group": "P2_1/c", "property": "surface energy and band edges", "of": {"face": "(1 1 1)", "termination": "4 O, with O at 0.67 Å beneath it as cut"}, "method": {"name": "r²SCAN+U (U = 1 eV on V) on a slab", "program": "our DFT code", "known_error": "Magnets with a gap are untested, and on ten faces of other crystals ionisation energies were on average 0.8 eV too low in r²SCAN and 0.4 eV off in HSE06, and up to 1.7 and 1.1 too low. No slab in those tests had a U."}, "notes": ["The slab was started in the crystal's magnetic order, and no other was tried at the face.", "The band edges are the crystal's own, and leave out the face's states in the gap.", "The moments are sizes, for each element's outermost atoms, however deep those lie. Each is within a sphere whose radius is about 0.4 of its atom's shortest bond, so a change in that bond at the face changes the value by that alone.", "The cut breaks 13.9 Pr–O (2.42 to 2.78 Å) and 9.3 V–O (2.01 to 2.06 Å) bonds per nm², for the two new faces together.", "The band edges leave out the 4f levels of Pr, which may really lie in the gap and set the ionisation energy or the affinity.", "The slab is bare and stoichiometric. A learned potential (PET-OMat) chose its cut and starting positions, from which r²SCAN+U relaxed it, with its middle held. A reconstruction may have been missed.", "The remaining notes are on the crystal's structure and ground state.", "Pr is calculated as trivalent, with its 4f electrons held in the core, so their moment and levels are left out. Its PAW file is pslibrary's, regenerated with an added f projector that was set by agreement with VASP.", "Pr's filled 4f level can really lie above the anions' bands, and narrow the gap greatly.", "In our tests on oxides, the gap in r²SCAN with a U missed measured ones by 0.5 eV on average, and was about as often too wide as too narrow.", "r²SCAN+U can choose the wrong magnetic order, or give one to a crystal that really has none.", "With a U, an order of the d orbitals can distort a crystal far more than it really does."], "caution": "Some of these results are doubtful; see the notes after them.", "structure": {"cell": {"a": 5.49, "b": 5.575, "c": 9.539, "beta": 124.44}, "sites": [["Pr", "4e", 0.238, 0.0445, 0.7487], ["V", "2a", 0, 0, 0], ["V", "2d", 0.5, 0, 0.5], ["O", "4e", 0.1603, 0.2155, 0.455], ["O", "4e", 0.2483, 0.7122, 0.4587], ["O", "4e", 0.336, 0.0194, 0.2543]], "relaxed_in": "r²SCAN+U (U = 1 eV on V)", "starting_structure": "a calculated one from the Materials Project", "slab": {"atoms": 240, "thickness_A": 16.7, "surface_cell": {"a": 7.82, "b": 22.1, "gamma": 89.0}}}, "values": {"surface_energy_J_per_m2": 1.37, "ionisation_energy_eV": 4.33, "electron_affinity_eV": 2.98, "gap_at_face_eV": 1.23, "filled_surface_states_above_valence_top_eV": 0.12, "tensile_surface_stress_averaged_over_directions_N_per_m": 1.2, "outer_atoms_move_out_from_slab_middle_A": {"O": {"least": -0.25, "greatest": -0.12}}, "moment_within_spheres_of_topmost_atoms_μB": {"V": 1.4}, "their_moment_within_spheres_in_the_crystal_μB": {"V": 1.48}}, "ground_state": {"method": "r²SCAN+U", "program": "our DFT code", "energy_above_hull_meV_per_atom": 0, "magnetic_order_without_4f_moments": "antiferromagnetic"}, "notes_on_the_results": {"notes": ["A calculation of the band edges in HSE06 failed.", "In the slab's middle, the orbitals that have a U started from the crystal's own filling. Near its faces they went on from a thinner slab's, which had started from that too. The free atoms were slightly shaken. Some or all of the outer V ions ended in another filling than the crystal's. The outer ions' other fillings weren't searched, and one may lie lower.", "The remaining notes are on the crystal's structure and ground state.", "The crystal's relaxation began in space group Pnma with 20 atoms in the primitive cell, and didn't keep that symmetry."]}, "run_times": {"this_property": ["The learned potential PET-OMat, first guess at the structure, which DFT may not use (40 atoms): 7 s on 4 vCPUs (AMD EPYC).", "The learned potential PET-OMat, screening and relaxations of candidate slabs, 5 runs: from 66 s (at most 96 atoms, 1 face) to 5.2 min (at most 200 atoms, 9 faces) on 16 vCPUs (AMD EPYC), summing to 12 min.", "Our DFT code, r²SCAN+U relaxation in a fixed cell, 7 runs (spin-polarised): from 2.8 min (40 atoms, 27 k-points, 5 steps) to 40 min (160 atoms, 3 k-points, cell with vacuum, 11 steps) on 16 vCPUs (Intel Xeon), summing to 81 min.", "Our DFT code, r²SCAN+U relaxation in a fixed cell (240 atoms, 3 k-points, spin-polarised, cell with vacuum, 6 steps): 20 min on 32 vCPUs (Intel Xeon).", "Our DFT code, r²SCAN+U single point, 14 runs (spin-polarised): from 40 s (40 atoms, 36 k-points) to 14 min (120 atoms, 9 k-points, cell with vacuum) on 16 vCPUs (Intel Xeon), summing to 67 min.", "Our DFT code, r²SCAN+U single point, 2 runs (120 atoms, 49 k-points, spin-polarised, cell with vacuum): 28 to 36 min each on 32 vCPUs (Intel Xeon).", "Our DFT code, r²SCAN+U single point with band energies, 3 runs (spin-polarised): from 22 s (40 atoms, 16 k-points, bands at 1 k-point) to 35 min (240 atoms, 3 k-points, bands at 11 k-points, cell with vacuum) on 16 vCPUs (Intel Xeon), summing to 44 min.", "Our DFT code, HSE06 single point with band energies (40 atoms, 16 k-points, bands at 5 k-points, spin-polarised): 25 min on 32 vCPUs (Intel Xeon).", "Our DFT code, HSE06 single point, with its SCF unconverged, 2 runs (spin-polarised, cell with vacuum): 17 min (80 atoms, 4 k-points) and 81 min (160 atoms, 2 k-points) on 32 vCPUs (Intel Xeon).", "Our DFT code, HSE06 single point, out of memory (160 atoms, 2 k-points, spin-polarised, cell with vacuum): 39 s on 16 vCPUs (Intel Xeon).", "Our DFT code, HSE06 single point (80 atoms, 4 k-points, spin-polarised, cell with vacuum): 5.8 h on 32 vCPUs (Intel Xeon).", "Together these used 352 vCPU-hours.", "These runs were for 5 cuts of its faces together."]}}